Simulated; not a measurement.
{"formula": "BaZn(BO3)F", "space_group": "P-6", "property": "core-level binding energy in X-ray photoemission", "of": {"line": "B 1s"}, "method": {"name": "HSE06 without the valence electrons' spin–orbit coupling, with a core electron taken out of one atom in a supercell of 42 atoms, and the valence electrons relaxed (ΔSCF)", "program": "dft", "known_error": "In our tests without moments, this calculation in HSE06 missed 25 measured lines of B to Ti by 0.45 eV on average, mostly on the low side."}, "notes": ["The hole leaves the supercell charged. The DFT code adds 0.85 eV for its periodic images, with the electrons' permittivity of 2.8 to 3.0 that it gives in r²SCAN.", "Counted from the valence band's top, an energy tells as much of that top as of the atom's charge, and a spectrum that is counted from the Fermi level would lie higher.", "The energies are the calculation's own, with no measured line to set their scale. In the supercell, the DFT code's search for a lower state of the electrons was off. Satellites, vibrations and surfaces are left out.", "The remaining notes are on the crystal's structure and ground state.", "The gap in r²SCAN is typically 20 to 30% too narrow, by our tests."], "structure": {"cell": {"a": 5.062, "c": 4.294}, "sites": [["Ba", "1a", 0, 0, 0], ["Zn", "1d", "1/3", "2/3", 0.5], ["B", "1f", "2/3", "1/3", 0.5], ["O", "3k", 0.3837, 0.074, 0.5], ["F", "1c", "1/3", "2/3", 0]], "relaxed_in": "r²SCAN", "starting_structure": "a measured one from the Crystallography Open Database"}, "values": {"binding_energy_from_the_valence_band_top_eV": 187.97, "counted_from": "the valence band's top"}, "ground_state": {"method": "r²SCAN", "program": "dft", "energy_above_hull_meV_per_atom": 8, "magnetic_order": "none"}, "notes_on_the_results": {"notes": ["The same calculation in plain r²SCAN gives 189.23 eV. Part of that difference is the core's own, and alike in all of the element's crystals."]}, "run_times": {"this_property": ["HSE06 single point (7 atoms, 48 k-points): 8 s on 16 vCPUs (AMD EPYC).", "r²SCAN DFPT permittivity and Born charges with their ground state (7 atoms, 150 k-points, further k-points of its own for the field's response): 13 s on 4 vCPUs (AMD EPYC).", "pydefect, image-charge correction: 2 s on 4 vCPUs (Intel Xeon).", "HSE06 ΔSCF core-level binding energy from a ground state and a spin-polarised core-hole run (42 atoms, 2×2×2 k-mesh): 5.3 min on 16 vCPUs (AMD EPYC).", "r²SCAN single point (7 atoms, 48 k-points): 5 s on 4 vCPUs (AMD EPYC).", "r²SCAN ΔSCF core-level binding energy from a ground state and a spin-polarised core-hole run (42 atoms, 2×2×2 k-mesh): 29 s on 16 vCPUs (AMD EPYC).", "Together these used 97 vCPU-minutes."]}}